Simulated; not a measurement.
{"formula": "Fr2KCeF6", "space_group": "Fm-3m", "property": "effective masses", "method": {"name": "r²SCAN+U without spin–orbit coupling or phonons, as the bare bands' conductivity masses, averaged over each edge's carriers at 300 K", "program": "The DFT code and BoltzTraP2 26.3.1"}, "notes": ["The distance to the next band is the least at one k-point, among the states within 0.1 eV of the edge.", "A density-of-states mass is that of one band with both spins which would hold as many carriers.", "Spin–orbit coupling on its heavy atoms can change the masses markedly.", "The moments are held in their order, which a real crystal may have lost at 300 K. Another order, even of nearly the same energy, can halve or double a heavy mass.", "Values are capped at 50 mₑ. A heavier mass is only rough, and the interpolation's noise can make it far too light.", "These masses can depend strongly on the U, and with the same U two codes differed by a quarter in one of our tests. Real carriers in such a crystal may hop as small polarons, which are left out.", "The remaining notes are on the crystal's structure and ground state.", "Nearly all the compounds of Fr from which the hull is built are copies of like elements' compounds, so a missing competing phase is likelier than usual.", "In our tests on UO₂, CeO₂ and CeF₃, the gap in r²SCAN+U was about 1 to 3 eV too narrow (against the measured gaps in Chen and Kaltsoyannis, J. Phys. Chem. C 126, 11426, 2022; Lukens et al., Chemical Science, 2023; and Itoh et al., Journal of Luminescence, 2009).", "r²SCAN+U can choose the wrong magnetic order, or give one to a crystal that really has none."], "caution": "Some of these results are doubtful; see the notes after them.", "structure": {"cell": {"a": 9.713}, "sites": [["Fr", "8c", 0.25, 0.25, 0.25], ["K", "4a", 0, 0, 0], ["Ce", "4b", 0.5, 0.5, 0.5], ["F", "24e", 0.2641, 0, 0]], "relaxed_in": "r²SCAN+U (U = 1 eV on Ce)", "starting_structure": "a guess, made by putting other elements into another crystal's structure, with its cell estimated from like compounds, by learned potentials and a fit to DFT's volumes"}, "values": {"electron_mass_mₑ": 0.44, "electron_density_of_states_mass_mₑ": 0.36, "effective_density_of_conduction_states_at_300_K_per_cm3": 5.3e+18, "conduction_bottom_at": "Γ", "distance_to_the_next_conduction_band_of_its_spin_eV": 0.33, "distance_to_the_conduction_bottom_of_the_other_spin_eV": 0.02, "hole_mass_mₑ": "over 50", "hole_density_of_states_mass_mₑ": 29, "effective_density_of_valence_states_at_300_K_per_cm3": 3.9e+21, "valence_top_at": "W", "distance_to_the_next_valence_band_of_its_spin_eV": "over 3", "distance_to_the_valence_top_of_the_other_spin_eV": "over 3"}, "ground_state": {"method": "r²SCAN+U", "program": "dft", "energy_above_hull_meV_per_atom": 0, "magnetic_order": "ferromagnetic", "kind_of_order_is_decided_in_this_method": false}, "notes_on_the_results": {"notes": ["The valence band comes within 0.02 eV of its top at Γ too.", "Holes, whose edge lies at W: 3200 mₑ in all directions. Their band comes within 0.02 eV of that edge at Γ, where the gap counts as direct. Their density-of-states mass, that of one band with both spins which would hold as many carriers as all their valleys do, is 29.0 mₑ. At the edge's own wavevector, the next band of its spin lies 4.80 eV lower. Among the states within 0.1 eV of the edge, that vertical distance falls to about 4.79 eV. The other spin's edge lies about 4.74 eV lower.", "The gap of these bands, 1.99 eV, is well under HSE06's, 3.40, so their edges may be other states than the real ones, or have other shapes.", "The conduction band may be cerium's 4f, which r²SCAN misplaces.", "The remaining notes are on the crystal's structure and ground state.", "The magnetic order is undecided, since the lowest states are too close to rank with confidence."], "on_the_method": {"known_error": "We have no test on magnets or on bands as narrow as its holes', whose masses depend strongly on the functional and the U, and whose real carriers often hop as small polarons."}}, "run_times": {"this_property": ["r²SCAN+U single point with band energies, 3 runs (10 atoms, 6×6×6 k-mesh, spin-polarised): from 19 s (bands at 10 k-points) to 74 s (bands at 24 k-points) on 4 vCPUs, summing to 1.9 min.", "r²SCAN+U single point with band energies, 3 runs (10 atoms, 6×6×6 k-mesh, spin-polarised): from 23 s (bands at 50 k-points) to 69 s (bands at 320 k-points) on 16 vCPUs (Intel Xeon), summing to 2.2 min.", "BoltzTraP2, band interpolation and Boltzmann transport (10 atoms, 6 bands, 60 irreducible k-points): 7 s on 4 vCPUs (AMD EPYC).", "Together these used 44 vCPU-minutes."]}}